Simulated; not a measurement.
{"pair": "Ti–Rb", "atomic_numbers": [22, 37], "series": ["Short-range repulsion between Ti and another atom", "Short-range repulsion between Rb and another atom"], "about": "The energy of two neutral atoms as they're pushed together, over that of the separate atoms in the same method. It sets how an ion scatters and slows in plasma etching, sputtering and implantation. Each value is that of the lowest electronic state found with the nuclei at rest. A real collision can be too fast to stay in that state, and can eject electrons, and in a solid the neighbours change the last few eV.", "method": "All-electron calculations in PySCF, spin-unrestricted, with scalar relativity (spin-free X2C), Gaussian nuclei, density fitting and no spin–orbit coupling. The basis is Dyall's uncontracted all-electron triple-zeta one, to which we added even-tempered diffuse functions, and d and f functions in its gaps. It has no counterpoise correction. Of the functionals, r²SCAN is the main one, and only ωB97M-V has a term for dispersion.", "search": "At each distance r²SCAN searched the spins and the numbers of filled σ, π, δ and φ orbitals, in the like double-zeta basis, with real orbitals and the symmetry C2v. It moved one electron at a time, tried the neighbouring distances' configurations and orbitals, and tried opposite spins on the two atoms. The other methods ranked up to twelve of its configurations within 2 eV of its lowest, in that basis. Its own lowest few and each of theirs were then run in the triple-zeta basis, where each method gives its lowest. They all start from r²SCAN's orbitals, so they can miss a state that it puts higher or lacks, as where Hartree–Fock would part the two spins further, or slide into another of the same symmetry. No solution's stability was tested, so one may be a saddle point, and too high. For each free atom, up to eight within 2 eV were run in every method. A d-block atom was also run from every high-spin filling of its s and d orbitals, and of their hybrids. Under about 100 eV, Hartree–Fock then made a like search of its own for the pair, and gives the lower of its two results. MP2 and CCSD(T) weren't run on that search's states.", "correlated_methods": "CCSD(T) is unrestricted MP2 in the triple-zeta basis, plus the difference between CCSD(T) and MP2 in the double-zeta one, without its highest empty orbitals. For the pair it's the lowest over the configurations that are lowest in r²SCAN, ωB97M-V or MP2. A run with an amplitude over 0.6 has broken down, and isn't counted, for the pair or for an atom. CCSD(T) also needs the same Hartree–Fock determinant in both bases. So under 100 eV it isn't given where a jump in the difference between their MP2 correlation energies suggests otherwise, as at about 0.2% of points. MP2 and CCSD(T) correlate the outer 31 of the 59 electrons, and are given only at distances where a gap still lies between those and the rest. In MP2 tests of four heavy pairs that freeze shallow shells, that raised the repulsion by up to 4% at 20 to 110 eV, and by up to 16% at a few eV.", "formulas": "ZBL, Kr–C and Molière aren't calculations of this pair. They're the general screened Coulomb formulas that simulators of sputtering and implantation use, with the last two on Firsov's screening length, as in SDTrimSP's manual (Mutzke et al., report IPP 2019-02).", "numerical_checks": "A sample of 89 pairs was searched again, about twice as widely. Atoms with open d shells are the hardest to search, and there is one such atom in 39 of those pairs, and two in 14. Of the sample's 1845 distances, the second search was over 0.05 eV lower at 5 (at worst by 0.08 eV, for Mg–La at 2.2 Å, or 4% of its energy of 2.11 eV), and the first at 4 (at worst by 0.12 eV, for Br–Zr at 2 Å, or 7.1% of its energy of -1.67 eV). At 24 test geometries of 12 pairs, a much finer grid, exact integrals on the same density, and dropping fewer nearly dependent functions each moved r²SCAN's repulsion by at most 0.004 eV, and at most 0.7%.", "lab_check": "This sort of pair hasn't been checked against measurements, which we have only for pairs of noble gases. Pairs of noble gases missed our check against 26 curves of 14 pairs, which were fitted to the scattering of fast beams between 1954 and 1974, and mostly come from one review (Leonas, Sov. Phys. Usp. 15, 266 (1973)). At the middles of those curves, from 0.4 to 78 eV, r²SCAN's closest approach is off by a mean 5.4% (the mark was 5%, the signed mean is +3.7% and the worst 13%), CCSD(T)'s by 5.4% and the ZBL formula's by 9.7%. In its changes between pairs, of a mean 0.61 Å, r²SCAN is off by 21% (the mark was a third), with the right sign in 219 of the 222 over 0.1 Å.", "doubts": ["CCSD(T) puts the free Ti atom's configuration that is lowest in r²SCAN 0.9 eV over another. So the two methods' curves end in unlike atoms, and r²SCAN's last few eV are less sure, as are the formulas' errors against them.", "Some of these results are doubtful; see the notes after them."], "free_atoms_in_r²SCAN": {"Ti": {"spin": 4, "highest_filled_level_eV": -2.77, "spin_in_other_methods": {"PBE0": 2, "ωB97M-V": 2, "Hartree–Fock": 2, "MP2": 2, "CCSD(T)": 2}}, "Rb": {"spin": 1, "highest_filled_level_eV": -2.49}}, "energies_eV": [{"distance_Å": 0.25, "r²SCAN": 8669.5, "LDA": 8648.6, "PBE0": 8665.2, "ωB97M-V": 8670.2, "Hartree–Fock": 8680.8, "ZBL": 8721.9, "Kr–C": 8683.4, "Molière": 8650.5}, {"distance_Å": 0.3, "r²SCAN": 5693.9, "LDA": 5675.9, "PBE0": 5690.2, "ωB97M-V": 5694.8, "Hartree–Fock": 5704.0, "ZBL": 5673.2, "Kr–C": 5696.8, "Molière": 5863.9}, {"distance_Å": 0.35, "r²SCAN": 3961.8, "LDA": 3946.0, "PBE0": 3959.5, "ωB97M-V": 3963.4, "Hartree–Fock": 3974.0, "ZBL": 3850.4, "Kr–C": 3891.0, "Molière": 4160.6}, {"distance_Å": 0.4, "r²SCAN": 2718.9, "LDA": 2706.8, "PBE0": 2716.7, "ωB97M-V": 2719.8, "Hartree–Fock": 2726.5, "MP2": 2721.5, "CCSD(T)": 2722.6, "ZBL": 2701.6, "Kr–C": 2740.3, "Molière": 3049.1}, {"distance_Å": 0.45, "r²SCAN": 1918.7, "LDA": 1908.8, "PBE0": 1917.2, "ωB97M-V": 1919.8, "Hartree–Fock": 1925.2, "MP2": 1920.0, "CCSD(T)": 1921.2, "ZBL": 1946.9, "Kr–C": 1977.9, "Molière": 2287.5}, {"distance_Å": 0.5, "r²SCAN": 1400.6, "LDA": 1392.2, "PBE0": 1399.6, "ωB97M-V": 1401.8, "Hartree–Fock": 1407.0, "MP2": 1401.4, "CCSD(T)": 1402.8, "ZBL": 1434.2, "Kr–C": 1456.9, "Molière": 1746.1}, {"distance_Å": 0.6, "r²SCAN": 812.2, "LDA": 805.4, "PBE0": 811.8, "ωB97M-V": 813.6, "Hartree–Fock": 819.4, "MP2": 812.6, "CCSD(T)": 814.3, "ZBL": 819.5, "Kr–C": 830.3, "Molière": 1055.5}, {"distance_Å": 0.7, "r²SCAN": 501.5, "LDA": 496.0, "PBE0": 501.5, "ωB97M-V": 503.1, "Hartree–Fock": 509.4, "MP2": 501.8, "CCSD(T)": 503.9, "ZBL": 493.3, "Kr–C": 498.1, "Molière": 659.7}, {"distance_Å": 0.8, "r²SCAN": 317.2, "LDA": 312.3, "PBE0": 317.2, "ωB97M-V": 318.6, "Hartree–Fock": 325.2, "MP2": 317.2, "CCSD(T)": 319.3, "ZBL": 308.7, "Kr–C": 310.7, "Molière": 421.8}, {"distance_Å": 0.9, "r²SCAN": 202.0, "LDA": 197.5, "PBE0": 202.0, "ωB97M-V": 203.2, "Hartree–Fock": 210.0, "MP2": 201.7, "CCSD(T)": 203.8, "ZBL": 199.0, "Kr–C": 199.6, "Molière": 274.2}, {"distance_Å": 1.0, "r²SCAN": 131.6, "LDA": 127.8, "PBE0": 131.8, "ωB97M-V": 132.9, "Hartree–Fock": 138.7, "MP2": 131.5, "CCSD(T)": 133.2, "ZBL": 131.5, "Kr–C": 131.2, "Molière": 180.5}, {"distance_Å": 1.1, "r²SCAN": 87.84, "LDA": 84.56, "PBE0": 87.81, "ωB97M-V": 88.85, "Hartree–Fock": 93.73, "MP2": 87.85, "CCSD(T)": 89.26, "ZBL": 88.68, "Kr–C": 87.74, "Molière": 120.1}, {"distance_Å": 1.2, "r²SCAN": 59.57, "LDA": 56.38, "PBE0": 59.47, "ωB97M-V": 60.27, "Hartree–Fock": 65.61, "MP2": 59.32, "CCSD(T)": 60.77, "ZBL": 60.91, "Kr–C": 59.48, "Molière": 80.55}, {"distance_Å": 1.3, "r²SCAN": 40.55, "LDA": 37.83, "PBE0": 40.48, "ωB97M-V": 41.26, "Hartree–Fock": 46.24, "MP2": 40.37, "CCSD(T)": 41.71, "ZBL": 42.53, "Kr–C": 40.76, "Molière": 54.41}, {"distance_Å": 1.4, "r²SCAN": 27.66, "LDA": 25.23, "PBE0": 27.63, "ωB97M-V": 28.35, "Hartree–Fock": 33.03, "MP2": 27.5, "CCSD(T)": 28.77, "ZBL": 30.15, "Kr–C": 28.17, "Molière": 36.97}, {"distance_Å": 1.5, "r²SCAN": 18.88, "LDA": 16.7, "PBE0": 18.89, "ωB97M-V": 19.53, "Hartree–Fock": 23.78, "MP2": 19.0, "CCSD(T)": 19.92, "ZBL": 21.67, "Kr–C": 19.6, "Molière": 25.25}, {"distance_Å": 1.6, "r²SCAN": 12.85, "LDA": 10.92, "PBE0": 12.88, "ωB97M-V": 13.46, "Hartree–Fock": 17.21, "MP2": 13.18, "CCSD(T)": 13.83, "ZBL": 15.77, "Kr–C": 13.72, "Molière": 17.32}, {"distance_Å": 1.8, "r²SCAN": 5.901, "LDA": 4.371, "PBE0": 5.948, "ωB97M-V": 6.382, "Hartree–Fock": 9.267, "MP2": 6.393, "CCSD(T)": 6.699, "ZBL": 8.647, "Kr–C": 6.813, "Molière": 8.242}, {"distance_Å": 2.0, "r²SCAN": 2.692, "LDA": 1.486, "PBE0": 2.749, "ωB97M-V": 3.065, "Hartree–Fock": 5.349, "MP2": 3.335, "CCSD(T)": 3.353, "ZBL": 4.929, "Kr–C": 3.432, "Molière": 3.972}, {"distance_Å": 2.2, "r²SCAN": 1.207, "LDA": 0.254, "PBE0": 1.269, "ωB97M-V": 1.512, "Hartree–Fock": 3.4, "MP2": 1.937, "CCSD(T)": 1.785, "ZBL": 2.901, "Kr–C": 1.747, "Molière": 1.933}, {"distance_Å": 2.4, "r²SCAN": 0.454, "LDA": -0.321, "PBE0": 0.512, "ωB97M-V": 0.721, "Hartree–Fock": 2.388, "MP2": 1.213, "CCSD(T)": 0.993, "ZBL": 1.751, "Kr–C": 0.898, "Molière": 0.949}, {"distance_Å": 2.6, "r²SCAN": 0.005, "LDA": -0.668, "PBE0": 0.06, "ωB97M-V": 0.254, "Hartree–Fock": 1.81, "MP2": 0.789, "CCSD(T)": 0.535, "ZBL": 1.078, "Kr–C": 0.464, "Molière": 0.469}, {"distance_Å": 2.8, "r²SCAN": -0.278, "LDA": -0.893, "PBE0": -0.23, "ωB97M-V": -0.042, "Hartree–Fock": 1.44, "MP2": 0.512, "CCSD(T)": 0.25, "ZBL": 0.674, "Kr–C": 0.242, "Molière": 0.233}], "closest_approach": {"about": "The turning point of a head-on collision with that energy in the centre-of-mass frame, by interpolating each method's energies.", "values": [{"energy_eV": 1, "distance_Å": {"r²SCAN": 2.244, "LDA": 2.062, "PBE0": 2.258, "ωB97M-V": 2.316, "MP2": 2.489, "CCSD(T)": 2.398, "ZBL": 2.631, "Kr–C": 2.367, "Molière": 2.385}, "formulas'_errors_in_%_of_r²SCAN's_distance": {"ZBL": 17.3, "Kr–C": 5.5, "Molière": 6.3}, "of_the_methods_but_Hartree–Fock": {"spread_in_%_of_r²SCAN's_distance": 19.0, "against_ZBL": "all stop the atoms closer together"}}, {"energy_eV": 3, "distance_Å": {"r²SCAN": 1.972, "LDA": 1.875, "PBE0": 1.977, "ωB97M-V": 2.006, "Hartree–Fock": 2.265, "MP2": 2.036, "CCSD(T)": 2.034, "ZBL": 2.187, "Kr–C": 2.04, "Molière": 2.078}, "formulas'_errors_in_%_of_r²SCAN's_distance": {"ZBL": 10.9, "Kr–C": 3.4, "Molière": 5.3}, "of_the_methods_but_Hartree–Fock": {"spread_in_%_of_r²SCAN's_distance": 8.2, "against_ZBL": "all stop the atoms closer together"}}, {"energy_eV": 10, "distance_Å": {"r²SCAN": 1.664, "LDA": 1.62, "PBE0": 1.665, "ωB97M-V": 1.679, "Hartree–Fock": 1.774, "MP2": 1.675, "CCSD(T)": 1.689, "ZBL": 1.75, "Kr–C": 1.69, "Molière": 1.748}, "formulas'_errors_in_%_of_r²SCAN's_distance": {"ZBL": 5.2, "Kr–C": 1.5, "Molière": 5.0}, "of_the_methods_but_Hartree–Fock": {"spread_in_%_of_r²SCAN's_distance": 4.1, "against_ZBL": "all stop the atoms closer together"}}, {"energy_eV": 30, "distance_Å": {"r²SCAN": 1.379, "LDA": 1.357, "PBE0": 1.378, "ωB97M-V": 1.385, "Hartree–Fock": 1.429, "MP2": 1.377, "CCSD(T)": 1.389, "ZBL": 1.401, "Kr–C": 1.383, "Molière": 1.455}, "formulas'_errors_in_%_of_r²SCAN's_distance": {"ZBL": 1.6, "Kr–C": 0.3, "Molière": 5.5}, "of_the_methods_but_Hartree–Fock": {"spread_in_%_of_r²SCAN's_distance": 2.3, "against_ZBL": "all stop the atoms closer together"}}, {"energy_eV": 100, "distance_Å": {"r²SCAN": 1.067, "LDA": 1.059, "PBE0": 1.067, "ωB97M-V": 1.07, "Hartree–Fock": 1.083, "MP2": 1.067, "CCSD(T)": 1.071, "ZBL": 1.069, "Kr–C": 1.067, "Molière": 1.146}, "formulas'_errors_in_%_of_r²SCAN's_distance": {"ZBL": 0.1, "Kr–C": 0.0, "Molière": 7.3}, "of_the_methods_but_Hartree–Fock": {"spread_in_%_of_r²SCAN's_distance": 1.1, "against_ZBL": "they disagree on the sign"}}, {"energy_eV": 300, "distance_Å": {"r²SCAN": 0.812, "LDA": 0.809, "PBE0": 0.812, "ωB97M-V": 0.813, "Hartree–Fock": 0.818, "MP2": 0.812, "CCSD(T)": 0.814, "ZBL": 0.806, "Kr–C": 0.808, "Molière": 0.879}, "formulas'_errors_in_%_of_r²SCAN's_distance": {"ZBL": -0.7, "Kr–C": -0.6, "Molière": 8.2}, "of_the_methods_but_Hartree–Fock": {"spread_in_%_of_r²SCAN's_distance": 0.6, "against_ZBL": "all stop the atoms farther apart"}}, {"energy_eV": 1000, "distance_Å": {"r²SCAN": 0.56, "LDA": 0.559, "PBE0": 0.56, "ωB97M-V": 0.56, "Hartree–Fock": 0.561, "MP2": 0.56, "CCSD(T)": 0.56, "ZBL": 0.563, "Kr–C": 0.566, "Molière": 0.611}, "formulas'_errors_in_%_of_r²SCAN's_distance": {"ZBL": 0.6, "Kr–C": 1.0, "Molière": 9.1}, "of_the_methods_but_Hartree–Fock": {"spread_in_%_of_r²SCAN's_distance": 0.3, "against_ZBL": "all stop the atoms closer together"}}, {"energy_eV": 3000, "distance_Å": {"r²SCAN": 0.3867, "LDA": 0.3861, "PBE0": 0.3866, "ωB97M-V": 0.3867, "Hartree–Fock": 0.3871, "ZBL": 0.3848, "Kr–C": 0.3867, "Molière": 0.4027}, "formulas'_errors_in_%_of_r²SCAN's_distance": {"ZBL": -0.5, "Kr–C": 0.0, "Molière": 4.2}, "of_the_methods_but_Hartree–Fock": {"spread_in_%_of_r²SCAN's_distance": 0.2, "against_ZBL": "all stop the atoms farther apart"}}]}, "momentum_transfer_cross_section": {"about": "The classical scattering integral of 1 − cos θ over the impact area, at that energy in the centre-of-mass frame, by our own quadrature. A calculated curve counts only where it's positive, so the pair's attraction is left out. The nuclear stopping is the energy that the moving atom loses to one at rest, integrated over the impact area, and so is that area times half its loss in a head-on collision. It's for the elements' mean masses, and leaves out electronic stopping.", "values": [{"energy_eV": 100, "area_Å²": {"r²SCAN": 4.22, "LDA": 4.15, "PBE0": 4.22, "ωB97M-V": 4.24, "CCSD(T)": 4.25, "ZBL": 4.24, "Kr–C": 4.21, "Molière": 4.78}, "formulas'_errors_in_%_of_r²SCAN's_area": {"ZBL": 0.4, "Kr–C": -0.3, "Molière": 13.3}, "nuclear_stopping": {"Ti on Rb": {"energy_in_the_laboratory_eV": 156, "eV_Å²": {"r²SCAN": 303.0, "ZBL": 304.0}}, "Rb on Ti": {"energy_in_the_laboratory_eV": 279, "eV_Å²": {"r²SCAN": 541.0, "ZBL": 543.0}}}}, {"energy_eV": 300, "area_Å²": {"r²SCAN": 2.51, "LDA": 2.49, "PBE0": 2.51, "ωB97M-V": 2.52, "CCSD(T)": 2.52, "ZBL": 2.48, "Kr–C": 2.49, "Molière": 2.93}, "formulas'_errors_in_%_of_r²SCAN's_area": {"ZBL": -1.1, "Kr–C": -0.7, "Molière": 16.6}, "nuclear_stopping": {"Ti on Rb": {"energy_in_the_laboratory_eV": 468, "eV_Å²": {"r²SCAN": 541.0, "ZBL": 535.0}}, "Rb on Ti": {"energy_in_the_laboratory_eV": 836, "eV_Å²": {"r²SCAN": 966.0, "ZBL": 956.0}}}}, {"energy_eV": 1000, "area_Å²": {"r²SCAN": 1.27, "LDA": 1.27, "PBE0": 1.27, "ωB97M-V": 1.27, "CCSD(T)": 1.27, "ZBL": 1.27, "Kr–C": 1.28, "Molière": 1.51}, "formulas'_errors_in_%_of_r²SCAN's_area": {"ZBL": -0.5, "Kr–C": 0.3, "Molière": 18.7}, "nuclear_stopping": {"Ti on Rb": {"energy_in_the_laboratory_eV": 1560, "eV_Å²": {"r²SCAN": 913.0, "ZBL": 909.0}}, "Rb on Ti": {"energy_in_the_laboratory_eV": 2786, "eV_Å²": {"r²SCAN": 1630.0, "ZBL": 1620.0}}}}, {"energy_eV": 3000, "area_Å²": {"r²SCAN": 0.616, "LDA": 0.614, "PBE0": 0.616, "ωB97M-V": 0.616, "ZBL": 0.62, "Kr–C": 0.627, "Molière": 0.709}, "formulas'_errors_in_%_of_r²SCAN's_area": {"ZBL": 0.6, "Kr–C": 1.7, "Molière": 15.0}, "nuclear_stopping": {"Ti on Rb": {"energy_in_the_laboratory_eV": 4680, "eV_Å²": {"r²SCAN": 1330.0, "ZBL": 1340.0}}, "Rb on Ti": {"energy_in_the_laboratory_eV": 8357, "eV_Å²": {"r²SCAN": 2370.0, "ZBL": 2380.0}}}}]}, "electronic_states": {"about": "In r²SCAN. The screening is the energy as a share of the bare nuclei's repulsion. The spin is the excess of electrons with one spin over those with the other, or 2S. Where S² is well over S(S + 1), the determinant mixes several spin states, and its spin needn't be the true ground state's. Other methods' spins are given where their lowest configuration's differs. A dipole is positive if the second atom's end is. The next configuration's energy is over the lowest's, and is given only where one that was run lies within 1 eV. It has to differ in its numbers of σ, π, δ or φ electrons, or of doubly filled orbitals.", "values": [{"distance_Å": 0.25, "screening": 0.185, "electrons": "24 σ, 24 π, 11 δ", "spin": 1, "S²": 0.76, "highest_filled_level_eV": -1.82, "dipole_D": 0.91, "spin_in_other_methods": {"Hartree–Fock": 3}, "next_configuration_eV": 0.17, "starts_tried": 20}, {"distance_Å": 0.3, "screening": 0.146, "electrons": "25 σ, 24 π, 10 δ", "spin": 3, "S²": 3.75, "highest_filled_level_eV": -3.15, "dipole_D": 1.11, "next_configuration_eV": 0.48, "starts_tried": 24}, {"distance_Å": 0.35, "screening": 0.118, "electrons": "26 σ, 25 π, 8 δ", "spin": 1, "S²": 1.44, "highest_filled_level_eV": -3.32, "dipole_D": 2.3, "spin_in_other_methods": {"Hartree–Fock": 3}, "next_configuration_eV": 0.17, "starts_tried": 22}, {"distance_Å": 0.4, "screening": 0.0928, "electrons": "26 σ, 25 π, 8 δ", "spin": 1, "S²": 0.78, "highest_filled_level_eV": -2.33, "dipole_D": 2.08, "next_configuration_eV": 0.25, "starts_tried": 11}, {"distance_Å": 0.45, "screening": 0.0737, "electrons": "26 σ, 25 π, 8 δ", "spin": 1, "S²": 0.77, "highest_filled_level_eV": -2.35, "dipole_D": 2.18, "next_configuration_eV": 0.41, "starts_tried": 10}, {"distance_Å": 0.5, "screening": 0.0597, "electrons": "26 σ, 25 π, 8 δ", "spin": 1, "S²": 0.77, "highest_filled_level_eV": -2.44, "dipole_D": 2.31, "next_configuration_eV": 0.58, "starts_tried": 13}, {"distance_Å": 0.6, "screening": 0.0416, "electrons": "26 σ, 25 π, 8 δ", "spin": 1, "S²": 0.77, "highest_filled_level_eV": -3.4, "dipole_D": 2.71, "spin_in_other_methods": {"Hartree–Fock": 3}, "next_configuration_eV": 0.21, "starts_tried": 13}, {"distance_Å": 0.7, "screening": 0.03, "electrons": "25 σ, 26 π, 8 δ", "spin": 3, "S²": 3.76, "highest_filled_level_eV": -4.07, "dipole_D": 2.16, "next_configuration_eV": 0.86, "starts_tried": 12}, {"distance_Å": 0.8, "screening": 0.0216, "electrons": "25 σ, 26 π, 8 δ", "spin": 3, "S²": 3.76, "highest_filled_level_eV": -4.08, "dipole_D": 1.63, "spin_in_other_methods": {"LDA": 1, "MP2": 1}, "next_configuration_eV": 0.43, "starts_tried": 13}, {"distance_Å": 0.9, "screening": 0.0155, "electrons": "25 σ, 26 π, 8 δ", "spin": 3, "S²": 3.76, "highest_filled_level_eV": -4.59, "dipole_D": 0.87, "next_configuration_eV": 0.86, "starts_tried": 20}, {"distance_Å": 1.0, "screening": 0.0112, "electrons": "26 σ, 26 π, 7 δ", "spin": 3, "S²": 3.77, "highest_filled_level_eV": -4.21, "dipole_D": 0.43, "spin_in_other_methods": {"Hartree–Fock": 5}, "next_configuration_eV": 0.67, "starts_tried": 18}, {"distance_Å": 1.1, "screening": 0.00824, "electrons": "27 σ, 26 π, 6 δ", "spin": 5, "S²": 8.76, "highest_filled_level_eV": -4.39, "dipole_D": -0.04, "next_configuration_eV": 0.78, "starts_tried": 21}, {"distance_Å": 1.2, "screening": 0.0061, "electrons": "28 σ, 25 π, 6 δ", "spin": 3, "S²": 3.76, "highest_filled_level_eV": -3.54, "dipole_D": -0.11, "spin_in_other_methods": {"Hartree–Fock": 5}, "next_configuration_eV": 0.15, "starts_tried": 23}, {"distance_Å": 1.3, "screening": 0.0045, "electrons": "28 σ, 26 π, 5 δ", "spin": 3, "S²": 3.76, "highest_filled_level_eV": -3.51, "dipole_D": -0.06, "next_configuration_eV": 0.17, "starts_tried": 21}, {"distance_Å": 1.4, "screening": 0.0033, "electrons": "28 σ, 26 π, 5 δ", "spin": 3, "S²": 3.76, "highest_filled_level_eV": -3.31, "dipole_D": 0.26, "next_configuration_eV": 0.43, "starts_tried": 17}, {"distance_Å": 1.5, "screening": 0.00242, "electrons": "28 σ, 26 π, 5 δ", "spin": 3, "S²": 3.76, "highest_filled_level_eV": -3.19, "dipole_D": 0.7, "next_configuration_eV": 0.6, "starts_tried": 19}, {"distance_Å": 1.6, "screening": 0.00175, "electrons": "28 σ, 26 π, 5 δ", "spin": 3, "S²": 3.77, "highest_filled_level_eV": -3.07, "dipole_D": 1.25, "next_configuration_eV": 0.69, "starts_tried": 19}, {"distance_Å": 1.8, "screening": 0.000906, "electrons": "28 σ, 26 π, 5 δ", "spin": 3, "S²": 3.78, "highest_filled_level_eV": -2.94, "dipole_D": 2.53, "next_configuration_eV": 0.72, "starts_tried": 18}, {"distance_Å": 2.0, "screening": 0.000459, "electrons": "28 σ, 26 π, 5 δ", "spin": 3, "S²": 3.79, "highest_filled_level_eV": -2.95, "dipole_D": 3.83, "next_configuration_eV": 0.58, "starts_tried": 19}, {"distance_Å": 2.2, "screening": 0.000227, "electrons": "28 σ, 26 π, 5 δ", "spin": 3, "S²": 3.8, "highest_filled_level_eV": -2.9, "dipole_D": 4.78, "next_configuration_eV": 0.44, "starts_tried": 16}, {"distance_Å": 2.4, "screening": 9.29e-05, "electrons": "28 σ, 26 π, 5 δ", "spin": 3, "S²": 3.81, "highest_filled_level_eV": -2.89, "dipole_D": 5.26, "next_configuration_eV": 0.41, "starts_tried": 16}, {"distance_Å": 2.6, "screening": 1.19e-06, "electrons": "28 σ, 26 π, 5 δ", "spin": 3, "S²": 3.82, "highest_filled_level_eV": -2.84, "dipole_D": 5.6, "next_configuration_eV": 0.28, "starts_tried": 21}, {"distance_Å": 2.8, "screening": -6.65e-05, "electrons": "28 σ, 26 π, 5 δ", "spin": 3, "S²": 3.83, "highest_filled_level_eV": -2.63, "dipole_D": 5.88, "next_configuration_eV": 0.19, "starts_tried": 21}]}, "convergence_with_the_basis": [{"distance_Å": 0.4, "r²SCAN_eV": {"double_zeta": 2741.9, "triple_zeta": 2718.9, "quadruple_zeta": 2717.6}, "triple_over_quadruple_in_%": 0.0}, {"distance_Å": 0.8, "r²SCAN_eV": {"double_zeta": 320.6, "triple_zeta": 317.2, "quadruple_zeta": 316.2}, "triple_over_quadruple_in_%": 0.3}, {"distance_Å": 1.4, "r²SCAN_eV": {"double_zeta": 27.85, "triple_zeta": 27.66, "quadruple_zeta": 27.6}, "triple_over_quadruple_in_%": 0.2}, {"distance_Å": 2.0, "r²SCAN_eV": {"double_zeta": 2.646, "triple_zeta": 2.692, "quadruple_zeta": 2.679}, "triple_over_quadruple_in_%": 0.5}], "against_VASP": {"about": "How close VASP's PAW files can come. These are other runs than those above: r²SCAN without spin and with Fermi smearing of 0.3 eV, for the pair and its atoms, so that both codes treat spin and occupations alike. The values are free energies. VASP had its PBE-made files, a cubic box of 11 Å and the stated cutoff. Its error is against PySCF with all electrons, and includes those of its frozen cores, its overlapping spheres, its cutoff and its box, and that of PySCF's basis. The box's reached 3.5% in tests with Cs, at 3 eV. VASP's error is given as a percentage only where the all-electron repulsion is over 3 eV. A null is a run that didn't converge or finish, as VASP's may not where its spheres overlap far.", "values": [{"distance_Å": 0.9, "all_electrons_eV": 201.4, "VASP_eV": {"Ti and Rb_pv at 400 eV": 107.2, "Ti_pv and Rb_sv at 400 eV": 195.5, "Ti_sv_GW and Rb_sv_GW at 900 eV": 194.8}, "error_in_%": {"Ti and Rb_pv at 400 eV": -46.8, "Ti_pv and Rb_sv at 400 eV": -3.0, "Ti_sv_GW and Rb_sv_GW at 900 eV": -3.3}}, {"distance_Å": 1.0, "all_electrons_eV": 131.0, "VASP_eV": {"Ti and Rb_pv at 400 eV": 76.76, "Ti_pv and Rb_sv at 400 eV": 134.4, "Ti_sv_GW and Rb_sv_GW at 900 eV": 137.7}, "error_in_%": {"Ti and Rb_pv at 400 eV": -41.4, "Ti_pv and Rb_sv at 400 eV": 2.6, "Ti_sv_GW and Rb_sv_GW at 900 eV": 5.1}}, {"distance_Å": 1.1, "all_electrons_eV": 87.8, "VASP_eV": {"Ti and Rb_pv at 400 eV": 54.83, "Ti_pv and Rb_sv at 400 eV": 95.89, "Ti_sv_GW and Rb_sv_GW at 900 eV": 94.27}, "error_in_%": {"Ti and Rb_pv at 400 eV": -37.6, "Ti_pv and Rb_sv at 400 eV": 9.2, "Ti_sv_GW and Rb_sv_GW at 900 eV": 7.4}}, {"distance_Å": 1.2, "all_electrons_eV": 58.85, "VASP_eV": {"Ti and Rb_pv at 400 eV": 39.18, "Ti_pv and Rb_sv at 400 eV": 68.52, "Ti_sv_GW and Rb_sv_GW at 900 eV": 63.42}, "error_in_%": {"Ti and Rb_pv at 400 eV": -33.4, "Ti_pv and Rb_sv at 400 eV": 16.4, "Ti_sv_GW and Rb_sv_GW at 900 eV": 7.8}}, {"distance_Å": 1.3, "all_electrons_eV": 39.89, "VASP_eV": {"Ti and Rb_pv at 400 eV": 28.12, "Ti_pv and Rb_sv at 400 eV": 47.77, "Ti_sv_GW and Rb_sv_GW at 900 eV": 42.19}, "error_in_%": {"Ti and Rb_pv at 400 eV": -29.5, "Ti_pv and Rb_sv at 400 eV": 19.8, "Ti_sv_GW and Rb_sv_GW at 900 eV": 5.8}}, {"distance_Å": 1.4, "all_electrons_eV": 27.19, "VASP_eV": {"Ti and Rb_pv at 400 eV": 20.32, "Ti_pv and Rb_sv at 400 eV": 32.41, "Ti_sv_GW and Rb_sv_GW at 900 eV": 27.9}, "error_in_%": {"Ti and Rb_pv at 400 eV": -25.2, "Ti_pv and Rb_sv at 400 eV": 19.2, "Ti_sv_GW and Rb_sv_GW at 900 eV": 2.6}}, {"distance_Å": 1.5, "all_electrons_eV": 18.53, "VASP_eV": {"Ti and Rb_pv at 400 eV": 14.76, "Ti_pv and Rb_sv at 400 eV": 21.61, "Ti_sv_GW and Rb_sv_GW at 900 eV": 18.58}, "error_in_%": {"Ti and Rb_pv at 400 eV": -20.3, "Ti_pv and Rb_sv at 400 eV": 16.6, "Ti_sv_GW and Rb_sv_GW at 900 eV": 0.2}}, {"distance_Å": 1.6, "all_electrons_eV": 12.61, "VASP_eV": {"Ti and Rb_pv at 400 eV": 10.7, "Ti_pv and Rb_sv at 400 eV": 14.33, "Ti_sv_GW and Rb_sv_GW at 900 eV": 12.55}, "error_in_%": {"Ti and Rb_pv at 400 eV": -15.1, "Ti_pv and Rb_sv at 400 eV": 13.6, "Ti_sv_GW and Rb_sv_GW at 900 eV": -0.5}}, {"distance_Å": 1.8, "all_electrons_eV": 5.812, "VASP_eV": {"Ti and Rb_pv at 400 eV": 5.473, "Ti_pv and Rb_sv at 400 eV": 6.41, "Ti_sv_GW and Rb_sv_GW at 900 eV": 5.859}, "error_in_%": {"Ti and Rb_pv at 400 eV": -5.8, "Ti_pv and Rb_sv at 400 eV": 10.3, "Ti_sv_GW and Rb_sv_GW at 900 eV": 0.8}}, {"distance_Å": 2.0, "all_electrons_eV": 2.68, "VASP_eV": {"Ti and Rb_pv at 400 eV": 2.729, "Ti_pv and Rb_sv at 400 eV": 2.966, "Ti_sv_GW and Rb_sv_GW at 900 eV": 2.75}}, {"distance_Å": 2.2, "all_electrons_eV": 1.236, "VASP_eV": {"Ti and Rb_pv at 400 eV": 1.353, "Ti_pv and Rb_sv at 400 eV": 1.391, "Ti_sv_GW and Rb_sv_GW at 900 eV": 1.297}}]}, "notes_on_the_results": {"doubts": ["At 2.2, 2.4, 2.6, 2.8 Å a coupled-cluster amplitude is over 0.25, so one determinant describes the pair poorly, and MP2 and CCSD(T) are less sure there."]}, "run_times": ["a free atom's levels in PySCF, in r²SCAN and then Hartree–Fock, to choose its frozen core, 2 runs (1 atoms): 5 s each on 16 vCPUs (AMD EPYC).", "all-electron runs of a free atom in PySCF: a search of its configurations in r²SCAN, and then LDA, PBE0, ωB97M-V, Hartree–Fock, MP2 and CCSD(T), 2 runs (1 atoms): 39 to 135 s each on 16 vCPUs (AMD EPYC).", "all-electron runs of the pair at each distance in PySCF: a search of its configurations in r²SCAN, and then LDA, PBE0, ωB97M-V, Hartree–Fock, MP2 and CCSD(T) (2 atoms): 5,148 s on 32 vCPUs (Intel Xeon).", "a search of the pair's configurations, in all-electron Hartree–Fock in PySCF (2 atoms): 4,136 s on 16 vCPUs (Intel Xeon).", "all-electron runs of a free atom in PySCF, from each high-spin filling of its s and d orbitals: r²SCAN, LDA, PBE0, ωB97M-V, Hartree–Fock, MP2 and CCSD(T) (1 atoms): 83 s on 16 vCPUs (Intel Xeon).", "all-electron r²SCAN single points without spin in PySCF, of the pair and its atoms (2 atoms): 170 s on 16 vCPUs (AMD EPYC)."]}